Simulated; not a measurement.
{"formula": "Ca2MnPt4Si3", "space_group": "P-4m2", "property": "Bader charges", "method": {"name": "r²SCAN, with Bader's analysis of the density", "program": "our DFT code", "known_error": "In our tests on over 100 crystals, our DFT code's and VASP's mean charges of an element differed by 0.01 e in the median, and by about 0.3 e at most, in perchlorates, where our DFT code's match a calculation with all the electrons."}, "notes": ["Sites are numbered by element in the order of the structure's list, and are given only where an element's atoms differ by 0.05 e or more.", "A Bader charge is not an oxidation state: in a salt it's usually smaller, and in an alloy it also counts how the atoms share the space.", "Our own script averages the atoms' charges, and gives any maximum of the density on a bond between two like atoms of a non-metal or metalloid to those atoms.", "Electrons between the atoms, as in an electride, count as an atom's unless the density has a maximum there.", "The values leave out spin–orbit coupling.", "The remaining notes are on the crystal's structure and ground state.", "r²SCAN can give a metal moments that are too large, or that the real one lacks, and can choose the wrong order."], "values": {"mean_charges_e": {"Ca": 1.44, "Mn": 0.83, "Pt": -1.57, "Si": 0.85}, "charges_of_unlike_sites_e": {"Pt1": -1.27, "Pt2": -1.29, "Pt3": -1.86, "Si1": 0.49, "Si2": 1.04}, "mean_basin_volumes_Å3": {"Ca": 12.9, "Mn": 12.2, "Pt": 25.1, "Si": 12.9}}, "structure": {"cell": {"a": 4.209, "c": 10.006}, "sites": [["Ca", "2g", 0, 0.5, 0.2509], ["Mn", "1a", 0, 0, 0], ["Pt", "1c", 0.5, 0.5, 0.5], ["Pt", "1d", 0, 0, 0.5], ["Pt", "2g", 0, 0.5, 0.8633], ["Si", "1b", 0.5, 0.5, 0], ["Si", "2g", 0, 0.5, 0.628]], "relaxed_in": "r²SCAN", "starting_structure": "a calculated one from the Alexandria database"}, "ground_state": {"method": "r²SCAN", "program": "our DFT code", "energy_above_hull_meV_per_atom": 1, "magnetic_order": "antiferromagnetic"}, "run_times": {"this_property": ["Our DFT code, r²SCAN single point with Bader charges (20 atoms, 243 k-points, spin-polarised): 69 s on 16 vCPUs (AMD EPYC)."]}}